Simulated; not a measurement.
{"formula": "Mn5ZnGa4", "space_group": "P4/mmm", "property": "magnetic moments under pressure", "method": {"name": "r²SCAN, from cells of slightly less and more volume with the shape and atoms relaxed, at 0 K", "program": "dft", "known_error": "In our tests of r²SCAN on three strongly magnetic metals, the net moment's fall with pressure was within 12% of the measured one in two of them, but three times too small in YFe₂, and in 29 crystals whose d ln m/d ln V was 1 or more, another meta-GGA found no magnetic order in half, and typically differed by a factor of two in the rest."}, "notes": ["r²SCAN can give V, Cr or Mn moments that are too large, or that the real metal lacks, and may then make it far too soft. In one test, on ten metals in which a third or more of the atoms were of those elements and had at least 1 μB, three bulk moduli were 24 to 43% below the measured ones, and the rest within 18%.", "The remaining notes are on the crystal's structure and ground state.", "r²SCAN can give a metal moments that are too large, or that the real one lacks, and can choose the wrong order.", "r²SCAN's large moments on Mn made several metals' volumes over 5% too large in our tests."], "caution": "The crystal's structure or ground state is in some doubt; see the notes after the results.", "values": {"log_moment_slope_with_log_volume": 0.87, "hydrostatic_bulk_modulus_GPa": 90.9}, "structure": {"cell": {"a": 2.789, "c": 18.108}, "sites": [["Mn", "1a", 0, 0, 0], ["Mn", "2g", 0, 0, 0.2001], ["Mn", "2g", 0, 0, 0.3996], ["Zn", "1d", 0.5, 0.5, 0.5], ["Ga", "2h", 0.5, 0.5, 0.1002], ["Ga", "2h", 0.5, 0.5, 0.3004]], "relaxed_in": "r²SCAN", "starting_structure": "a calculated one from the Alexandria database"}, "ground_state": {"method": "r²SCAN", "program": "dft", "energy_above_hull_meV_per_atom": 17, "magnetic_order": "ferrimagnetic", "kind_of_order_is_decided_in_this_method": false}, "notes_on_the_results": {"notes": ["With 2% less and more volume (steps of 0.02 in ln V), and the shape and atoms relaxed, in the same magnetic order, the pressure changes by +1.88 and −1.76 GPa, which is a bulk modulus of 90.9 GPa. Each 1% of volume changes a by 0.33% and c by 0.34%.", "The integral of the spin density's size, which is 1.89 μB per atom, changes by −1.80% when squeezed and by +1.67% when stretched, so d ln m/d ln V is 0.87. The net moment changes by −0.121 and +0.103 μB per formula unit.", "The remaining notes are on the crystal's structure and ground state.", "The magnetic order is undecided, since the lowest states are too close to rank with confidence.", "Against the structure on which the magnetic orders were first compared, the lowest one's relaxation strains the crystal by up to 3.6%."]}, "run_times": {"this_property": ["r²SCAN relaxation in a fixed cell, 7 runs (10 atoms, 676 k-points, spin-polarised): from 17 s (1 step) to 38 s (4 steps) on 16 vCPUs (AMD EPYC), summing to 2.8 min."]}}